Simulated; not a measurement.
{"formula": "MgHgO2", "space_group": "R-3m", "property": "point defect", "of": {"defect": "Li on Mg's site"}, "method": {"name": "r²SCAN supercell at one k-point, searched from several starting structures in PBEsol, corrected for its size, and set against HSE06's band edges", "program": "VASP 6.6.1, with our DFT code for the band edges and the permittivity, and pydefect 0.10.1 for the correction", "known_error": "Twenty-four acceptors' levels were 0.26 eV from measured ones on average, and mostly too deep, and localised holes were up to 0.8 eV too deep; formation energies were 0.5 eV off for Schottky and Frenkel pairs, nearly all in halides, and a like calculation of neutral oxygen vacancies was 0.8 eV off."}, "notes": ["Charges from +1 to −1 were calculated, in a supercell of 64 atoms whose images lie 9.5 Å apart. There, at one mean-value k-point, away from Γ, VASP relaxed nine defect structures with PBEsol, and then, with r²SCAN, the best at each charge that the defect held. A relaxation stops, often at its first step in the second functional, once it is predicted to gain under 4 meV more in the first or 8 meV in the second, and that gain is counted. One that runs out of steps may have up to 50 meV left. The size correction (after Kumagai and Oba) uses a static permittivity of 7.3 to 9.9 by axis.", "The remaining notes are on the crystal's structure and ground state.", "The gap in r²SCAN is typically 20 to 30% too narrow, by our tests.", "With spin–orbit coupling a gap in r²SCAN is usually too narrow, so it needn't be nearer the real one than the gap without."], "caution": "Some of these results are doubtful; see the notes after them.", "values": {"host_band_gap_eV": 3.21, "stable_charges": [0, -1], "further_charges_may_be_stable": true, "transition_levels": [{"charges": "0/-1", "above_valence_band_eV": 0.76, "below_conduction_band_eV": 2.45, "kind": "hole localised at the defect"}], "formation_energy_with_fermi_level_at_valence_band_top_eV": {"0": 2.34, "-1": 3.1}, "formation_energy_with_fermi_level_in_mid_gap_eV": 1.49, "growth_for_these_energies": {"chemical_potentials_from_elements_at_0_K_eV": {"Li": -2.88, "Mg": -5.13}, "in_equilibrium_with": ["elemental Hg", "solid MgO from the Materials Project", "solid Li₂HgO₂ from our own calculations"]}, "unpaired_electrons": {"0": 1, "-1": 0}, "capture_of_a_carrier": {"charge_before": 0, "captures": "electron", "zero_phonon_line_eV": 2.45, "relaxation_energy_eV": 0.46, "mean_phonon_energy_meV": 53, "huang_rhys_factor": 8.6, "classical_barrier_to_nonradiative_capture_eV": 2.17, "emission_peak_if_radiative_eV": 2.0, "emission_width_at_300_K_eV": 0.42}}, "structure": {"cell": {"a": 3.199, "c": 18.042}, "sites": [["Mg", "3a", 0, 0, 0], ["Hg", "3b", 0, 0, 0.5], ["O", "6c", 0, 0, 0.3905]], "relaxed_in": "r²SCAN", "starting_structure": "a calculated one, made by putting other elements into a structure from the Materials Project or the Crystallography Open Database and relaxing it with the learned potential PET-OMat"}, "ground_state": {"method": "r²SCAN", "program": "our DFT code", "energy_above_hull_meV_per_atom": 0, "magnetic_order": "none"}, "notes_on_the_results": {"notes": ["Aligned by the mean electrostatic potential, HSE06's valence-band top lies 0.79 eV below r²SCAN's, and its conduction-band bottom 0.02 eV above r²SCAN's, whose gap is 2.40 eV with the supercell's settings. These values leave out spin–orbit coupling, which narrows the ground state's gap by 0.13 eV. Unless it is said below, a deep level stays put while those edges move, so its depth changes by that edge's shift.", "At the level (0/−1) the hole is localised on a single O (one with 1 Hg, 1 Li and 2 Mg neighbours). Its energy is taken from the orbital that it empties, in the distorted cell with that orbital filled, since r²SCAN would spread it out, and moves with the valence-band top from r²SCAN to HSE06. It isn't known whether the defect can turn positive, since no starting structure put a second hole into the first one's distortion.", "At a charge of −1, it has 6 O at 2.16 to 2.20 Å, where Mg had 6 O at 2.12 Å. At a charge of 0 the defect has the localised hole. 60% of its orbital is on one O, with 6% on one Hg and 6% on another O nearby. The first O's bond to Hg, of 1.98 Å, lengthens by 0.02 Å, its 2 bonds to Mg, of 2.07 Å, lengthen by 0.04 Å, and its bond to Li, of 2.19 Å, lengthens by 0.40 Å. The O moves 0.22 Å relative to those neighbours.", "By these energies the crystal can't form from O₂ at 1000 K and 1 bar (−1.10 eV for O), so the growth that needs the least of that gas is taken, whether or not it is the best.", "At a charge of 0 the defect can capture an electron from the conduction-band bottom, which frees 2.45 eV. The atoms then move, by 1.5 amu^½ Å in mass-weighted distance, and give 0.46 eV to phonons, so the emission peaks at 2.00 eV. Of that relaxation, 0.16 eV is the correction for the cell's size, mostly for the ions' polarisation beyond it. The motion and its forces are only those within the cell. By the forces that set off that motion, the phonons' mean energy is 53 meV, and so the Huang–Rhys factor is 8.6. That makes the band 0.37 eV wide at half its height in the cold, and 0.42 eV at 300 K. The two states' parabolas cross 2.2 eV up, which is the classical barrier to capture without light. Any error in HSE06's gap passes into these energies. Stiff modes rule the phonons' mean energy, so the Huang–Rhys factor is a lower bound. In our tests in GaN, this method's emission peaks were 0.15 to 0.9 eV too low.", "With the Fermi level less than 0.12 eV below the conduction-band bottom its energy is below zero, so it would form until it had pushed the Fermi level back.", "Only the nearest neighbours are listed, so longer bonds may be left out. HSE06 often makes so wide a gap too narrow, by a few tenths of an eV or, in the widest, by over 2 eV, so levels may lie further from one edge or both than is given, and one just inside the true gap may be missed. The edges' error also passes into the formation energies of charged states, and of those with a shallow or localised carrier."]}, "run_times": {"this_property": ["Our DFT code, r²SCAN single point (4 atoms, 196 k-points): 3 s on 4 vCPUs (AMD EPYC 9R45).", "Our DFT code, HSE06 single point with band energies (4 atoms, 196 k-points, bands at 3 k-points): 15 s on 16 vCPUs (Intel Xeon).", "Our DFT code, r²SCAN single point with band energies (4 atoms, 432 k-points, bands at 4 k-points): 4 s on 4 vCPUs (Intel Xeon 6975P-C).", "Our DFT code, r²SCAN DFPT Γ-point phonons, permittivity and Born charges with their ground state (4 atoms, 338 k-points, further k-points of its own for the field's response): 25 s on 4 vCPUs (Intel Xeon 6975P-C).", "pydefect, finite-size charge corrections, 12 runs: 3 to 6 s each on 4 vCPUs (AMD EPYC), summing to 42 s.", "Its runs, timed or not, include those on the perfect crystal, and any on an element, but not those behind its hull of competing phases."]}}